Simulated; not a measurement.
{"formula": "ZnAl2O4", "space_group": "Fd-3m", "property": "relaxed structure and ground state", "method": {"name": "r²SCAN0", "program": "dft", "in_general": "The crystal is relaxed with density functional theory in a plane-wave PAW code, using r²SCAN0, a hybrid of r²SCAN with a quarter of exact exchange, with spin. DFT starts from a learned potential's guess (PET-MAD or PET-OMat) where that lies near the starting structure, and from the starting structure too where the guess goes far. A few collinear magnetic orders are tried wherever a moment survives, and the relaxation keeps the starting symmetry unless such an order lowers it. All this is at 0 K, for perfectly ordered crystals, without zero-point energy, spin–orbit coupling, a Hubbard U or long-range dispersion forces. Here r²SCAN relaxes each crystal first and searches its magnetic orders. r²SCAN0 then relaxes it again on a coarser k-mesh, and its energy is corrected to the usual mesh by the change that r²SCAN shows between the two. In HSE06, where we tested it, that leaves an error of about 2 meV per atom in an insulator, and up to 20 in a metal. Where both functionals give a crystal no moments and a gap of over 0.15 eV, and r²SCAN shows that the coarser mesh displaces its structure, that is corrected in the same way."}, "values": {"volume_Å3_per_atom": 9.24, "density_g_per_cm3": 4.71, "formation_energy_eV_per_atom": -2.983, "band_gap_eV": 7.34, "least_direct_gap_eV": 7.34, "magnetic_order": "none"}, "structure": {"origin_choice": 2, "cell": {"a": 8.029}, "sites": [["Zn", "8a", 0.125, 0.125, 0.125], ["Al", "16d", 0.5, 0.5, 0.5], ["O", "32e", 0.2642, 0.2642, 0.2642]], "relaxed_in": "r²SCAN0", "starting_structure": "a measured one from the Crystallography Open Database", "before_relaxation": {"space_group": "Fd-3m", "origin_choice": 2, "cell": {"a": 8.085}, "sites": [["Zn", "8a", 0.125, 0.125, 0.125], ["Al", "16d", 0.5, 0.5, 0.5], ["O", "32e", 0.2644, 0.2644, 0.2644]]}}, "measured": ["Measured at an unlisted temperature: a = 8.085 Å (Popovic et al., American Mineralogist, 2009; COD 9013642). The relaxed volume is 2.1% smaller. In the measured cell, the relaxed fractional coordinates put every atom within 0.01 Å of its measured place."], "notes_on_the_results": {"notes": ["Relaxed ZnAl₂O₄: space group Fd-3m, 14 atoms in the primitive cell, 9.24 Å³ per atom, 4.71 g/cm³", "Neighbours: Zn has 4 O at 1.94 Å [ZnO₄ tetrahedron]. Al has 6 O at 1.90 Å [AlO₆ octahedron, angles 83 to 97°]. O has 3 Al at 1.90 Å and 1 Zn at 1.94 Å. The shortest Al–Al distance is 2.84 Å, Zn–Al 3.33 Å and Zn–Zn 3.48 Å.", "Formation energy: −2.983 eV per atom, from hcp Zn (space group P6_3/mmc), fcc Al (space group Fm-3m) and O₂ molecules.", "Magnetism: no moments.", "r²SCAN had relaxed the crystal to 9.42 Å³ per atom.", "Band gap (r²SCAN0): 7.34 eV, direct, at Γ. On this structure r²SCAN's gap is 4.91 eV, and direct."]}, "run_times": {"this_calculation": ["r²SCAN single point, 4 runs (14 atoms): from 5 s (3×3×3 k-mesh) to 14 s (4×4×4 k-mesh, spin-polarised) on 4 vCPUs, summing to 35 s.", "r²SCAN relaxation (14 atoms, 4×4×4 k-mesh, 4 steps): 17 s on 4 vCPUs (Intel Xeon).", "r²SCAN0 relaxation (14 atoms, 3×3×3 k-mesh, 4 steps): 45 s on 16 vCPUs (Intel Xeon).", "r²SCAN single point with band energies, 3 runs (14 atoms, 4×4×4 k-mesh): from 3 s (bands at 2 k-points) to 7 s (bands at 32 k-points) on 4 vCPUs (AMD EPYC), summing to 13 s.", "r²SCAN0 single point (14 atoms, 4×4×4 k-mesh): 16 s on 16 vCPUs (AMD EPYC).", "Together these used 21 vCPU-minutes."]}}